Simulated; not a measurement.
{"series": "The hops that limit the travel of guests between the sites in fcc Pt", "what_changes": "the guest", "about": "These values are gathered from the members' own records, and the series may have further members that aren't given here. A pair of members is compared in the methods that have both. The methods disagree on it if two put it in opposite orders, each by more than any stated margin, and it's otherwise too close to tell if one is within that margin. Signs are counted likewise. A percentage is null where the mean size is within the margin. Agreement between methods doesn't show that they're right.", "quantities": [{"quantity": "the migration volume, in Å³", "methods_and_checks": ["Plane-wave PAW DFT, from supercells' stresses, with each method on its own lattice. This kind missed its check against measurements. The main methods missed five measured migration volumes, all small and four of them in metals, by 93% of their mean size on average, and one in its sign. PBEsol came within 15% on average of ten activation volumes of diffusion in Cu, Ag, Au and Al, but those are mostly the vacancy's formation. Five interstitials' anisotropies at rest in bcc metals came within 4% on average, though four were measured only as one range. No compound or saddle's anisotropy was checked. The k-mesh suits the barrier and the migration volume, in which its error mostly cancels, but is coarse for each state's own relaxation volume and dipole. "], "members": [{"member": "an interstitial B", "PBEsol": 2.6, "RPBE": 2.9}, {"member": "an interstitial C", "PBEsol": 0.1, "RPBE": 0.1}, {"member": "an interstitial F", "PBEsol": 0.3, "RPBE": 1.0}, {"member": "an interstitial N", "PBEsol": 1.5, "RPBE": 2.0}, {"member": "an interstitial O", "PBEsol": 0.7, "RPBE": 1.3}], "agreement": {"margin": 0.7, "RPBE against PBEsol": {"on_each_member's_sign": {"agree": 2, "disagree": 0, "too_close_to_tell": 3}, "on_each_pair's_order": {"agree": 6, "disagree": 0, "too_close_to_tell": 4}, "mean_difference": 0.42, "mean_absolute_difference_as_percent_of_the_mean_size": 40.4, "mean_absolute_difference_in_changes_between_members_as_percent_of_their_mean_size": 27.4}}}]}